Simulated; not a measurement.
{"formula": "ScZr2Zn9", "space_group": "R-3m", "property": "a calculation that gave no result", "of": {"calculation": "magnetocrystalline anisotropy", "settings": {"functional": "r2SCAN", "self-consistent": false}}, "method": {"name": "magnetocrystalline anisotropy, for the crystal as relaxed in r²SCAN", "program": "dft"}, "notes": ["The remaining notes are on the crystal's structure and ground state.", "r²SCAN can give a metal moments that are too large, or that the real one lacks, and can choose the wrong order."], "structure": {"cell": {"a": 5.192, "c": 24.784}, "sites": [["Sc", "3a", 0, 0, 0], ["Zr", "6c", 0, 0, 0.144], ["Zn", "3b", 0, 0, 0.5], ["Zn", "6c", 0, 0, 0.3349], ["Zn", "18h", 0.1635, 0.8365, 0.2495]], "relaxed_in": "r²SCAN", "starting_structure": "a calculated one from the Alexandria database"}, "ground_state": {"method": "r²SCAN", "program": "dft", "energy_above_hull_meV_per_atom": 11, "magnetic_order": "ferromagnetic"}, "notes_on_the_results": {"notes": ["The anisotropy is not settled, since the spins' response to spin–orbit coupling could not be solved."]}, "run_times": {"this_calculation": ["r²SCAN single point with force-theorem magnetic anisotropy, stopped by an error (12 atoms, 196 k-points, spin-polarised): 36 s on 16 vCPUs (AMD EPYC)."]}}